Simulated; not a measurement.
{"formula": "Zr5Sn3C", "space_group": "P6_3/mcm", "property": "plasma frequency and Fermi velocity", "method": {"name": "r²SCAN", "program": "The DFT code and BoltzTraP2 26.3.1", "known_error": "In our tests on 28 metals, its plasma frequencies missed the measured ones by 13% in the median and were mostly too high, most of all in the magnets Fe and FeSn, at 1.7 and 2.6 times the measured."}, "notes": ["BoltzTraP2 interpolated the bands from 832 irreducible k-points. The sums over the Fermi surface are at 300 K, without spin–orbit coupling. The plasma frequency is Drude's, unscreened. All electrons are taken to have one mean free path λ, which isn't calculated. Correlations that make electrons heavier are left out."], "structure": {"cell": {"a": 8.482, "c": 5.848}, "sites": [["Zr", "4d", "1/3", "2/3", 0], ["Zr", "6g", 0.2191, 0, 0.25], ["Sn", "6g", 0.5959, 0, 0.25], ["C", "2b", 0, 0, 0]], "relaxed_in": "r²SCAN", "starting_structure": "a measured one from the Crystallography Open Database"}, "values": {"plasma_frequency_eV": 2.63, "rms_fermi_velocity_1e5_m_per_s": 2.82, "resistivity_times_mean_free_path_1e-16_ohm_m2": 21.7, "lowest_plasma_frequency_eV": 2.17, "highest_plasma_frequency_eV": 3.37, "resistivity_times_mean_free_path_along_best_axis_1e-16_ohm_m2": 13.3, "resistivity_times_mean_free_path_along_worst_axis_1e-16_ohm_m2": 31.7}, "ground_state": {"method": "r²SCAN", "program": "dft", "energy_above_hull_meV_per_atom": 0, "magnetic_order": "none"}, "notes_on_the_results": {"notes": ["The plasma frequency is 2.17 eV in the ab plane and 3.37 along c, with a root mean square of 2.63.", "The resistivity times λ is 31.7 × 10⁻¹⁶ Ω m² in the ab plane and 13.3 along c, with a harmonic mean of 21.7."]}, "run_times": {"this_property": ["r²SCAN single point with band energies, 9 runs (18 atoms, 175 k-points): from 13 s (bands at 35 k-points) to 81 s (bands at 832 k-points) on 16 vCPUs, summing to 6.4 min.", "BoltzTraP2, band interpolation and Boltzmann transport, 5 runs (18 atoms, 8 bands): from 2 s (35 irreducible k-points) to 8 s (832 irreducible k-points) on 4 vCPUs (AMD EPYC), summing to 19 s.", "Together these used 1.7 vCPU-hours."]}}